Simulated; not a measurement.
{"formula": "AgCuGa2O4", "space_group": "P-6m2", "property": "lattice thermal conductivity", "of": {"temperature_K": 600}, "method": {"name": "the phonons' Boltzmann equation with three-phonon, four-phonon and isotope scattering, and wave-like tunnelling between branches, on forces from r²SCAN", "program": "The DFT code, phono3py 4.13 and FourPhonon 1.3, with our own scripts for the force constants", "known_error": "In our test of r²SCAN near 300 K on 44 crystals that are bonded in three dimensions, it lay typically 13% above single crystals' measured values and 50% above polycrystals', and one in ten was off by a factor of 2."}, "notes": ["Ag and Cu are ordered here on sites with like surroundings, over which a real sample may mix them at random. The conductivity is the ordered model's. Scattering by disorder is left out, so the disordered alloy's may be several times lower, above all where it mixes unlike masses.", "The conductivity is a mean over directions, for the perfect lattice as it is at 0 K, whether or not that survives to this temperature.", "The force constants were fitted to the forces in 108 randomly displaced supercells, with Born charges found by perturbation theory with r²SCAN.", "The strongest bonds set the cubic forces' share, which says little of a loosely held atom.", "The carriers' medians are weighted by the heat that each mode carries, and that of the free path needn't be the product of the other two. These medians follow whichever modes still carry the heat, so more scattering can raise them.", "Branches are counted from the lowest at each wavevector.", "The phonons' mesh has 1,445 wavevectors, and a listed mode's share of the heat is that of all its equivalent wavevectors together. The modes nearest Γ also stand for the longer waves that the mesh misses, so their shares, and those of the lowest frequencies, depend on the mesh.", "Tunnelling between branches is in the conductivity, and is left out of the shares of the heat and of the medians.", "The grains' walls are taken to scatter every phonon. The values by axis within one grain have the bulk crystal's tunnelling.", "An element's sites are numbered in the order in which the structure lists them.", "Wavevectors q are in the reciprocal axes of the conventional cell.", "The remaining notes are on the crystal's structure and ground state.", "r²SCAN binds monovalent Cu in oxides too weakly against divalent Cu and the metal, by about 0.1 eV for each Cu atom in our test against measurement. So it makes Cu₂O unstable against CuO and Cu, though the real one is stable.", "r²SCAN puts Cu's and Ag's filled d levels too high, so such a compound's gap is typically 0.8 to 1.5 eV too narrow, and can close."], "structure": {"cell": {"a": 2.976, "c": 11.924}, "sites": [["Ag", "1a", 0, 0, 0], ["Cu", "1d", "1/3", "2/3", 0.5], ["Ga", "2i", "2/3", "1/3", 0.2605], ["O", "2g", 0, 0, 0.1763], ["O", "2h", "1/3", "2/3", 0.3449]], "relaxed_in": "r²SCAN", "starting_structure": "a calculated one from the Open Quantum Materials Database"}, "values": {"conductivity_W_per_m_K": 9.7, "conductivity_by_axis_W_per_m_K": {"a": 8.5, "b": 8.5, "c": 12}, "isotopically_pure_conductivity_W_per_m_K": 9.8, "conductivity_in_100_nm_grains_W_per_m_K": 7.0, "conductivity_by_axis_within_one_100_nm_grain_W_per_m_K": {"a": 6.6, "b": 6.6, "c": 7.7}, "frequency_below_which_heat_is_carried_in_100_nm_grains_cm-1": {"50%": 116, "90%": 292}, "percent_of_heat_by_the_lowest_three_branches_in_100_nm_grains": 26, "lattice_thermal_diffusivity_mm2_per_s": 2.9, "isochoric_heat_capacity_MJ_per_m3_K": 3.38, "heat_carriers": {"median_free_path_nm": 24, "median_speed_km_per_s": 3.6, "median_lifetime_ps": 6.7, "percent_of_heat_capacity_that_carries_half_the_heat": 1.5}, "frequency_below_which_heat_is_carried_cm-1": {"50%": 87, "90%": 238}, "percent_of_heat_by_frequency_cm-1": {"0 to 50": 24, "50 to 100": 31, "100 to 150": 19, "150 to 200": 11, "200 to 250": 5, "250 to 300": 2, "300 to 350": 2, "over 350": 5}, "percent_of_heat_by_branch": {"1": 12, "2": 16, "3": 6, "4": 10, "5": 11, "6": 9, "7 to 24": 37}, "modes_that_carry_the_most_heat": [{"branch": 4, "at": "q = (1/17, 0, 1/5)", "equivalent_wavevectors": 12, "frequency_cm-1": 53, "speed_km_per_s": 5.8, "lifetime_ps": 22, "percent_of_heat": 4.6}, {"branch": 1, "at": "q = (1/17, 0, 0)", "equivalent_wavevectors": 6, "frequency_cm-1": 13, "speed_km_per_s": 2.0, "lifetime_ps": 210, "percent_of_heat": 3.6}, {"branch": 5, "at": "q = (0, 0, 1/5)", "equivalent_wavevectors": 2, "frequency_cm-1": 47, "speed_km_per_s": 8.3, "lifetime_ps": 52, "percent_of_heat": 3.4}, {"branch": 2, "at": "q = (1/17, 1/17, 1/5)", "equivalent_wavevectors": 12, "frequency_cm-1": 47, "speed_km_per_s": 5.3, "lifetime_ps": 23, "percent_of_heat": 3.3}, {"branch": 2, "at": "q = (2/17, 0, 1/5)", "equivalent_wavevectors": 12, "frequency_cm-1": 50, "speed_km_per_s": 5.2, "lifetime_ps": 24, "percent_of_heat": 3.2}, {"branch": 7, "at": "q = (1/17, 0, 2/5)", "equivalent_wavevectors": 12, "frequency_cm-1": 96, "speed_km_per_s": 6.8, "lifetime_ps": 11, "percent_of_heat": 2.4}, {"branch": 3, "at": "q = (1/17, 0, 2/5)", "equivalent_wavevectors": 12, "frequency_cm-1": 46, "speed_km_per_s": 3.8, "lifetime_ps": 25, "percent_of_heat": 1.9}, {"branch": 4, "at": "q = (1/17, 0, 2/5)", "equivalent_wavevectors": 12, "frequency_cm-1": 55, "speed_km_per_s": 4.6, "lifetime_ps": 18, "percent_of_heat": 1.7}], "heat_capacity_weighted_anharmonic_linewidth_percent_of_frequency": 3.8, "cubic_forces_at_classical_thermal_displacements_percent_of_harmonic": 23, "four_phonon_percent_of_heat_carrying_phonons_scattering": 15, "tunnelling_percent_of_conductivity": 5}, "ground_state": {"method": "r²SCAN", "program": "dft", "energy_above_hull_meV_per_atom": 31, "magnetic_order": "none"}, "notes_on_the_results": {"notes": ["The conductivity would be 26% higher without four-phonon scattering, and unchanged in the relaxation-time approximation.", "Our own correction for the longest sound waves, which phono3py's mesh samples poorly, gives 7% of the conductivity.", "Tunnelling isn't calculated again for the mean values without four-phonon scattering, with one isotope of each element and in grains, but is held at 0.45 W/(m K).", "By the fitted force constants, the lowest optical mode at Γ is 45 cm⁻¹, moving the atoms mostly perpendicular to c, with 71% of its kinetic energy on Ga and 29% on O (15% on O1 and 14% on O2); and the lowest mode of the waves that double the cell, at A, is 20 cm⁻¹, moving the atoms mostly perpendicular to c, with 51% of its kinetic energy on Ga, 25% on Cu and 23% on O (12% on O2 and 11% on O1). Under 40 cm⁻¹ the fit can be off by tens of cm⁻¹, and can hide a weak instability.", "A separate calculation of its harmonic spectrum, by frozen waves, found no imaginary mode at its own wavevectors."]}, "run_times": {"this_property": ["Drawing of randomly displaced supercells: 1 s on 4 vCPUs (AMD EPYC).", "r²SCAN single point, 56 runs: from 11 s (24 atoms, 50 k-points) to 25 s (40 atoms, 24 k-points) on 16 vCPUs (AMD EPYC), summing to 15 min.", "r²SCAN single point, 56 runs: from 18 s (24 atoms, 32 k-points) to 53 s (32 atoms, 24 k-points) on 4 vCPUs, summing to 28 min.", "r²SCAN DFPT permittivity and Born charges with their ground state (8 atoms, 363 k-points, further k-points of its own for the field's response): 15 s on 16 vCPUs (AMD EPYC).", "phono3py and FourPhonon, phonon Boltzmann transport with three-phonon scattering and randomly sampled four-phonon processes, after a fit of force constants to given forces (8 atoms, 1,445 three-phonon q-points): 5.3 min on 16 vCPUs (AMD EPYC).", "Together these used 7.4 vCPU-hours."]}}